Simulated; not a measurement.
{"formula": "AuSn", "space_group": "P6_3/mmc", "property": "dilute substitutional solute", "of": {"solute": "Ni"}, "method": {"name": "r²SCAN supercell, relaxed in a fixed cell and corrected for its strain", "program": "dft", "known_error": "In pure non-magnetic metals, plain r²SCAN missed 22 measured heats of solution by 0.13 eV on average and up to 0.5, 32 changes of volume by 0.6 Å³ and up to 3.8, with transition metals' the worst, and 18 bindings with a vacancy by 0.07 eV and up to 0.2, and all three heats at saturation were 0.3 to 0.7 eV too high; no compound was checked."}, "notes": ["One atom of Ni took the place of one of Au or Sn in a supercell of 48 atoms that repeats every 10.4 Å, and the atoms were relaxed in the fixed cell. Each of two unlike sites was calculated.", "No site between the atoms was calculated. Each relaxation kept its starting symmetry, so a lower form with less would have been missed. Zero-point motion and the entropy of vibrations are left out.", "The values leave out spin–orbit coupling."], "structure": {"cell": {"a": 4.355, "c": 5.602}, "sites": [["Au", "2a", 0, 0, 0], ["Sn", "2c", "1/3", "2/3", 0.25]], "relaxed_in": "r²SCAN", "starting_structure": "a measured one from the Crystallography Open Database"}, "values": {"replaces": "Au", "heat_of_solution_from_its_element_eV": -0.24, "chemical_potential_of_the_replaced_atom_for_that_heat_from_its_element_eV": -0.21, "heat_of_solution_at_saturation_eV": 0.23, "change_of_volume_Å3_per_solute_atom": -13.8}, "ground_state": {"method": "r²SCAN", "program": "dft", "energy_above_hull_meV_per_atom": 0, "magnetic_order": "none"}, "notes_on_the_results": {"notes": ["Its heat of solution on Au is −0.24 eV, counted from ferromagnetic fcc Ni (space group Fm-3m), so dissolving it gives off heat. That is for the growth of the host that favours the solute most, with a chemical potential, counted from the element at 0 K, of −0.21 eV for Au, in equilibrium with solid Au₂Sn₃ from our own calculations. It would be 1.15 eV on Sn, in the growth that favours each. At saturation the heat on Au is 0.23 eV, with chemical potentials, counted from the elements at 0 K, of −0.26 eV for Ni and 0.00 eV for Au, in equilibrium with solid NiAuSn₂ from the Materials Project. The higher that is, the less dissolves.", "Relaxing moves the nearest atoms: 2 Au by 0.08 Å inwards on average; 6 Sn by 0.19 Å inwards on average. By the cell's stress and the host's bulk modulus, each atom of Ni would shrink the crystal by 13.8 Å³, or 60% of a mean atom's volume. For the fixed cell's strain, 0.03 eV has been taken off its energy there. For so large a misfit, larger cells changed the heats by up to 0.2 eV in our tests. The Ni has next to no moment."]}, "run_times": {"this_property": ["Choice of a supercell: 3 s on 16 vCPUs (Intel Xeon).", "r²SCAN single point, 3 runs (4 atoms, 1,536 k-points): 12 to 15 s each on 4 vCPUs (AMD EPYC), summing to 41 s.", "r²SCAN single point, 4 runs (48 atoms): from 42 s (3×3×3 k-mesh, spin-polarised) to 4.6 min (128 k-points, spin-polarised) on 16 vCPUs, summing to 7.7 min.", "r²SCAN relaxation in a fixed cell, 5 runs (48 atoms, 3×3×3 k-mesh): from 26 s (4 steps) to 2.2 min (spin-polarised, 3 steps) on 16 vCPUs (AMD EPYC), summing to 5.1 min.", "Together these used 3.5 vCPU-hours.", "Its runs, timed or not, include those on the perfect crystal, but not any shared ones behind its elements' energies and its competing phases."]}}